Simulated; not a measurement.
{"formula": "FrPaZrTe5", "space_group": "Pmma", "property": "electric field gradients and quadrupole couplings", "method": {"name": "r²SCAN+rVV10", "program": "dft", "known_error": "These runs use the DFT code's usual PAW data, as the ground state did."}, "notes": ["The gradients are for atoms at rest. Vzz is the tensor's principal value of largest size. A coupling is the size of eQVzz/h, for the isotope's tabulated quadrupole moment Q (Stone, IAEA, INDC(NDS)-0833, 2021). A site's number counts its element's sites in the structure's order.", "Spin–orbit coupling is left out, which can move the gradients at and beside Pa and Te. In our tests it moved some heavy elements' by next to nothing, and Bi's in Bi₂Se₃ by over half.", "We haven't compared a gradient at Fr with measurement, so the known error doesn't cover it.", "The remaining notes are on the crystal's structure and ground state.", "Nearly all the compounds of Fr from which the hull is built are copies of like elements' compounds, so a missing competing phase is likelier than usual.", "Few compounds of Pa have been made, so a missing competing phase is likelier than usual.", "A partly filled 5f shell has several states in r²SCAN, and a calculation can end in one that is up to 0.1 eV per atom above the lowest, with another gap and another ranking of the magnetic orders.", "DFT can miss strong correlation in the 5f bands of protactinium, so the real states at the Fermi level may be quite different.", "r²SCAN+rVV10 can give a metal moments that are too large, or that the real one lacks, and can choose the wrong order."], "caution": "Some of these results are doubtful; see the notes after them.", "structure": {"cell": {"a": 6.37, "b": 8.374, "c": 10.566}, "sites": [["Fr", "2e", 0.25, 0, 0.2132], ["Pa", "2f", 0.25, 0.5, 0.6611], ["Zr", "2b", 0, 0.5, 0], ["Te", "2f", 0.25, 0.5, 0.2299], ["Te", "4h", 0, 0.255, 0.5], ["Te", "4k", 0.25, 0.2506, 0.8776]], "relaxed_in": "r²SCAN+rVV10", "starting_structure": "a guess, made by putting other elements into another crystal's structure, with its cell estimated from like compounds, by learned potentials and a fit to DFT's volumes"}, "values": {"sites": {"Fr": {"Vzz_1e21_V_per_m2": -2.03, "asymmetry": 0.81}, "Pa": {"Vzz_1e21_V_per_m2": null}, "Zr": {"Vzz_1e21_V_per_m2": -7.19, "asymmetry": 0.24, "Vzz_axis": "towards a neighbouring Zr", "isotope": "91Zr", "quadrupole_coupling_size_MHz": 30.6, "highest_NQR_line_MHz": 9.09}, "Te1": {"Vzz_1e21_V_per_m2": -15.4, "asymmetry": 0.93}, "Te2": {"Vzz_1e21_V_per_m2": 44.9, "asymmetry": 0.19}, "Te3": {"Vzz_1e21_V_per_m2": 4.54, "asymmetry": 0.53}}}, "ground_state": {"method": "r²SCAN+rVV10", "program": "dft", "energy_above_hull_meV_per_atom": 0, "magnetic_order": "antiferromagnetic", "kind_of_order_is_decided_in_this_method": false}, "notes_on_the_results": {"notes": ["In 10²¹ V/m², Vzz comes out as +22.2 (asymmetry 0.23) at Pa. That isn't given as a value, since the f shell may be partly filled, and this calculation can't be relied on for which of its orbitals are filled.", "At Fr, Te1, Te2 and Te3, a coarser mesh of k-points may change the gradient by up to a quarter, or by 0.04 × 10²¹ V/m² where it is small.", "The gradients are those of the magnetic state, whose order, uneven filling of the orbitals or slight distortion can give a site a gradient or an asymmetry that the structure's symmetry forbids. Where it makes a site's atoms differ, the largest is given. Vzz runs from −7.19 to −6.30 at Zr. An NQR line leaves out the hyperfine field of that order, which would split it.", "Where the asymmetry is near 1, Vzz's sign and axis say little.", "The remaining notes are on the crystal's structure and ground state.", "The ground state's moments on protactinium are the spins alone, without the orbital moments that spin–orbit coupling brings. The real moments on protactinium, and their order, may be quite different, or they may vanish.", "In its magnetic order, a distortion strains the crystal by up to 0.8% and shifts atoms by up to 0.05 Å, which is averaged out in the structure that is given.", "The ground state's bands, in r²SCAN+rVV10, touch or overlap only slightly, and that functional can close a real gap."]}, "run_times": {"this_property": ["r²SCAN+rVV10 single point with electric field gradients, 3 runs (32 atoms, 90 k-points, spin-polarised): 7.7 to 9.3 min each on 16 vCPUs (Intel Xeon), summing to 25 min.", "r²SCAN+rVV10 search for the lowest filling of the orbitals with electric field gradients (32 atoms, 90 k-points, spin-polarised): 16 min on 16 vCPUs (Intel Xeon).", "r²SCAN+rVV10 single point with electric field gradients on a coarser k-mesh as a check, 3 runs (32 atoms, 45 k-points, spin-polarised): 3.0 to 6.1 min each on 16 vCPUs (Intel Xeon), summing to 14 min.", "r²SCAN+rVV10 search for the lowest filling of the orbitals with electric field gradients on a coarser k-mesh as a check (32 atoms, 45 k-points, spin-polarised): 11 min on 16 vCPUs (Intel Xeon).", "Together these used 18 vCPU-hours."]}}